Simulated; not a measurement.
{"material": "amorphous SiO₂/largely crystalline HfO₂ with an oxide layer of 50% Hg and 50% Sn", "family": "dipole layers between amorphous silica and largely crystalline hafnia", "design": {"dopant": "Hg", "codopant": "Sn", "share": 50}, "added_cations_1e14_per_cm2": {"Hg": 3.63, "Sn": 3.63}, "method": "Learned potentials made this structure. NEP89 quenched the two films, and PET-MAD relaxed them, and then, with every mass set to 25 u, melted the middle of the stack at 5000 K, held it at 3200 K for 4.5 ps, cooled it to 1400 K in 9 ps and then to 100 K, and relaxed it. r²SCAN at 500 eV (PAW, Γ point, dipole correction) then relaxed it for up to 12 steps, towards 0.12 eV/Å. Atoms tagged 0 stayed where the potentials put them, and those tagged 2 moved as one body. The undoped stacks' and crystalline oxides' values were calculated beforehand in the DFT code, with the same PAW files. A threshold shift is the vacuum step of a blank, which is the same stack with a layer of HfO₂, less this stack's.", "check_against_measurements": "This method missed its check: for six elements, differences between mean shifts were 0.32 V off, where 0.25 was allowed and predicting no change gives 0.44. That supports a large change's direction, and not its size. The other quantities are unchecked. No measured shift was compared for Hg. No measured shift was compared for Sn.", "limits": "There is no silicon channel, gate metal or fixed charge, and the layer was put at the interface by hand. The potentials have no explicit long-range electrostatics. PET-MAD's energies favour large dipoles more than r²SCAN's do, so it probably exaggerates differences between layers. The slab's free faces can set its gap. The melt's height is fixed by an assumed volume for each oxide, which the added thickness mostly repeats.", "note": "This is one small glass. Its step scatters from glass to glass by 0.6 to 1.2 V, depending on the layer, so only the mean of many is a prediction. A state's shares are as the DFT code divides it among the atoms, and another division would give other shares.", "zero_of_the_shifts": "The blank only adds HfO₂ to HfO₂, which should shift nothing, yet its vacuum step lies 0.26 ± 0.05 V from that of the stack with no layer, for an unknown cause. So the zero of these shifts is unsure by about that much, and those from the blank were mostly more negative than the measured ones.", "threshold_shift_of_all_cells_V": {"mean": -0.387, "standard_error": 0.074, "cells": 104, "mean_from_the_stack_with_no_layer": -0.126}, "r2SCAN": {"vacuum_step_hafnia_less_silica_eV": -1.646, "slab_gap_eV": 2.734, "highest_filled_state_shares": {"O": 0.67, "Si": 0.01, "Hf": 0.03, "Hg": 0.29, "Sn": 0.01}, "lowest_empty_state_shares": {"O": 0.56, "Si": 0.01, "Hf": 0.04, "Hg": 0.24, "Sn": 0.15}, "threshold_shift_V": 0.591, "largest_force_left_eV_per_angstrom": 1.144, "dopants": {"Hg": {"effective_coordination_number": 2.06, "oxygen_bond_angstrom": 2.183, "share_of_its_oxygens_on_Si": 0.33, "share_of_its_oxygens_on_Hf": 0.56}, "Sn": {"effective_coordination_number": 4.76, "oxygen_bond_angstrom": 2.014, "share_of_its_oxygens_on_Si": 0.47, "share_of_its_oxygens_on_Hf": 0.47}}, "Si_O_Si_bridges": 44, "oxygens_on_one_Si": 9, "O_O_bonds": 1}, "structure_from_the_learned_potentials": {"cell_angstrom": [10.5, 10.5, 29.0], "elements": "O Si O O O Si Si Si Si O O Si O O Si O O Si O O O Si O O O O O Si Si Si O O O O O Si O Si O Si O O O Si Si O O O Si Si O O Si O Si O O O O O O Si O O Si O O O O O O Si Hf O O Hf O Hf O Hf O O Hf O Hf O O O O O Hf Hf Hf O O Hf O O O Hf O Hf O Hf O O O O Hf Hf Hf Hf O Hf O O O Hf O O O O O Hf O Hf O O O O Hf O O O O Hf O O O O O Hf O O O O O O Hg O Sn Hg Sn Hg O O O Sn O Sn O Hg O O", "tags": "00010110100001111010110111100011010001011100000110011110100001100101011122221121112222111111222122112222111122111222211221212211111221112122221111111111111111111111", "positions_angstrom": [[9.705, 2.914, 5.155], [5.353, 4.503, 6.566], [2.316, 9.972, 5.68], [5.134, 4.066, 10.486], [0.91, 6.389, 7.496], [8.411, 7.427, 14.338], [6.224, 0.383, 11.246], [0.956, 6.766, 5.897], [9.117, 4.525, 10.553], [6.154, 0.969, 7.762], [7.594, 1.298, 5.594], [10.492, 2.656, 8.306], [0.578, 3.699, 7.21], [7.79, 8.37, 10.234], [3.833, 1.861, 11.182], [1.458, 7.139, 9.942], [1.704, 9.998, 10.279], [9.18, 1.547, 5.932], [5.568, 10.198, 9.93], [6.654, 5.392, 6.187], [0.533, 4.026, 14.323], [2.229, 9.936, 11.827], [1.204, 1.643, 8.684], [2.982, 0.814, 12.058], [9.291, 6.035, 14.364], [5.327, 1.592, 11.846], [7.546, 4.024, 10.71], [7.882, 5.614, 7.192], [3.874, 9.891, 6.217], [2.011, 6.292, 8.682], [9.056, 9.614, 12.006], [6.412, 6.24, 9.833], [5.508, 2.968, 6.049], [3.65, 5.752, 11.638], [10.183, 0.298, 5.582], [0.75, 9.684, 6.146], [4.953, 0.424, 5.514], [7.819, 6.952, 9.477], [9.308, 1.839, 7.531], [3.576, 4.529, 10.601], [9.836, 0.31, 9.786], [9.753, 4.605, 12.058], [0.666, 5.363, 5.074], [6.073, 1.426, 6.196], [3.725, 6.947, 6.379], [9.153, 5.271, 6.348], [5.13, 4.514, 8.187], [2.538, 4.872, 9.37], [10.405, 5.21, 13.447], [10.303, 4.247, 5.889], [4.221, 5.457, 5.922], [9.972, 3.469, 9.632], [0.807, 0.117, 9.111], [4.042, 1.646, 9.573], [6.304, 4.634, 9.461], [3.804, 10.355, 7.781], [6.057, 3.585, 20.305], [2.442, 7.147, 5.443], [4.506, 8.368, 6.142], [0.769, 9.697, 7.779], [0.193, 8.203, 5.68], [7.731, 8.659, 11.817], [6.492, 9.624, 12.23], [7.91, 7.113, 7.843], [4.909, 0.551, 8.731], [1.148, 9.64, 12.976], [7.689, 4.542, 8.414], [3.007, 3.217, 11.381], [3.37, 6.848, 7.975], [3.208, 8.66, 11.926], [9.096, 6.076, 10.022], [9.155, 0.584, 11.207], [0.829, 6.524, 23.488], [0.82, 2.521, 21.92], [0.828, 5.047, 22.104], [4.326, 1.27, 23.5], [0.682, 8.895, 18.296], [9.617, 10.212, 18.72], [2.578, 5.373, 23.92], [0.852, 2.302, 19.77], [7.718, 3.622, 18.37], [0.994, 6.12, 17.964], [6.076, 3.933, 22.394], [6.078, 0.121, 23.926], [0.825, 1.266, 23.5], [7.824, 10.3, 22.106], [3.299, 8.508, 17.983], [6.17, 1.103, 19.844], [8.047, 0.931, 18.189], [5.754, 8.143, 17.85], [6.042, 4.832, 18.608], [4.364, 2.076, 19.835], [7.827, 6.522, 23.491], [4.323, 7.77, 21.912], [0.826, 10.302, 22.098], [9.432, 4.891, 18.409], [2.575, 2.563, 23.874], [7.822, 2.523, 21.914], [9.29, 8.77, 14.625], [0.648, 2.818, 15.93], [6.079, 7.813, 23.868], [7.826, 1.271, 23.498], [4.328, 10.298, 22.111], [2.576, 3.931, 22.398], [9.634, 1.165, 20.167], [10.246, 1.148, 15.337], [1.121, 3.541, 18.072], [4.27, 3.491, 18.401], [6.076, 9.184, 22.396], [9.576, 9.187, 22.384], [6.31, 10.228, 18.183], [0.84, 7.509, 19.755], [9.559, 4.019, 16.573], [4.327, 6.517, 23.495], [2.57, 7.816, 23.865], [9.569, 2.567, 23.876], [7.822, 7.772, 21.905], [2.413, 10.14, 18.664], [4.256, 0.478, 18.465], [9.578, 5.378, 23.918], [4.326, 5.046, 22.105], [9.634, 6.454, 19.827], [9.577, 7.818, 23.855], [4.347, 7.654, 19.548], [4.323, 2.519, 21.915], [2.575, 9.184, 22.39], [2.551, 8.974, 20.313], [2.485, 3.669, 20.316], [9.581, 8.945, 20.321], [4.242, 6.024, 18.093], [7.721, 7.56, 19.665], [9.578, 0.123, 23.916], [6.077, 5.371, 23.918], [0.784, 0.928, 18.169], [7.798, 6.079, 18.216], [7.849, 2.234, 19.786], [2.572, 0.121, 23.919], [5.991, 6.351, 19.967], [7.826, 5.05, 22.103], [0.829, 7.772, 21.902], [6.074, 2.564, 23.869], [9.575, 3.935, 22.399], [5.966, 5.022, 16.498], [6.037, 8.933, 20.197], [8.067, 8.959, 18.251], [2.529, 2.389, 15.753], [7.136, 7.347, 15.276], [9.851, 1.382, 12.412], [4.265, 1.461, 15.98], [2.603, 6.427, 20.001], [2.643, 4.844, 18.685], [2.231, 6.963, 16.427], [2.214, 7.012, 11.762], [7.048, 3.685, 12.901], [7.649, 1.074, 10.902], [5.932, 0.461, 16.39], [2.507, 1.162, 20.121], [10.089, 10.421, 13.856], [0.976, 6.38, 13.091], [5.47, 6.958, 16.284], [3.844, 7.236, 15.2], [7.69, 4.085, 15.421], [7.862, 7.404, 12.771], [9.661, 3.716, 20.113]]}, "structure_after_r2SCAN": {"cell_angstrom": [10.5, 10.5, 29.0], "elements": "O Si O O O Si Si Si Si O O Si O O Si O O Si O O O Si O O O O O Si Si Si O O O O O Si O Si O Si O O O Si Si O O O Si Si O O Si O Si O O O O O O Si O O Si O O O O O O Si Hf O O Hf O Hf O Hf O O Hf O Hf O O O O O Hf Hf Hf O O Hf O O O Hf O Hf O Hf O O O O Hf Hf Hf Hf O Hf O O O Hf O O O O O Hf O Hf O O O O Hf O O O O Hf O O O O O Hf O O O O O O Hg O Sn Hg Sn Hg O O O Sn O Sn O Hg O O", "tags": "00010110100001111010110111100011010001011100000110011110100001100101011122221121112222111111222122112222111122111222211221212211111221112122221111111111111111111111", "positions_angstrom": [[9.705, 2.914, 5.155], [5.353, 4.503, 6.566], [2.316, 9.972, 5.68], [5.09, 4.103, 10.52], [0.91, 6.389, 7.496], [8.318, 7.235, 14.297], [6.227, 0.318, 11.256], [0.956, 6.766, 5.897], [9.049, 4.489, 10.502], [6.154, 0.969, 7.762], [7.594, 1.298, 5.594], [10.492, 2.656, 8.306], [0.578, 3.699, 7.21], [7.759, 8.357, 10.213], [3.786, 1.79, 11.194], [1.453, 7.13, 9.95], [1.797, 9.992, 10.194], [9.18, 1.547, 5.932], [5.587, 10.184, 9.916], [6.654, 5.392, 6.187], [0.678, 4.059, 14.142], [2.304, 9.831, 11.719], [1.204, 1.643, 8.684], [2.947, 0.736, 12.094], [9.198, 5.85, 14.366], [5.292, 1.511, 11.848], [7.486, 3.968, 10.631], [7.882, 5.614, 7.192], [3.874, 9.891, 6.217], [2.011, 6.292, 8.682], [9.026, 9.502, 12.008], [6.39, 6.232, 9.832], [5.508, 2.968, 6.049], [3.494, 5.651, 11.764], [10.183, 0.298, 5.582], [0.75, 9.684, 6.146], [4.953, 0.424, 5.514], [7.796, 6.936, 9.462], [9.308, 1.839, 7.531], [3.507, 4.498, 10.643], [9.858, 0.239, 9.806], [9.682, 4.538, 12.013], [0.666, 5.363, 5.074], [6.073, 1.426, 6.196], [3.725, 6.947, 6.379], [9.153, 5.271, 6.348], [5.13, 4.514, 8.187], [2.526, 4.866, 9.382], [10.343, 5.177, 13.352], [10.303, 4.247, 5.889], [4.221, 5.457, 5.922], [9.958, 3.448, 9.628], [0.822, 0.113, 9.094], [4.025, 1.616, 9.591], [6.28, 4.626, 9.452], [3.804, 10.355, 7.781], [6.112, 3.085, 19.852], [2.442, 7.147, 5.443], [4.506, 8.368, 6.142], [0.769, 9.697, 7.779], [0.193, 8.203, 5.68], [7.68, 8.57, 11.798], [6.457, 9.539, 12.233], [7.91, 7.113, 7.843], [4.909, 0.551, 8.731], [1.187, 9.319, 12.786], [7.689, 4.542, 8.414], [2.967, 3.146, 11.383], [3.37, 6.848, 7.975], [3.331, 8.591, 11.795], [9.061, 6.06, 10.036], [9.184, 0.502, 11.225], [0.893, 5.999, 23.042], [0.885, 1.997, 21.474], [0.893, 4.522, 21.658], [4.391, 0.745, 23.054], [0.883, 8.339, 17.831], [9.676, 9.696, 18.22], [2.643, 4.848, 23.474], [0.915, 1.785, 19.35], [7.766, 3.143, 17.932], [1.009, 5.567, 17.55], [6.141, 3.408, 21.948], [6.143, -0.403, 23.48], [0.89, 0.742, 23.054], [7.889, 9.776, 21.66], [3.652, 8.022, 17.483], [6.245, 0.622, 19.34], [8.177, 0.468, 17.704], [5.133, 8.015, 17.168], [6.121, 4.332, 18.136], [4.445, 1.616, 19.397], [7.892, 5.998, 23.044], [4.388, 7.246, 21.466], [0.891, 9.777, 21.652], [9.442, 4.407, 17.977], [2.64, 2.039, 23.428], [7.886, 1.998, 21.468], [9.22, 8.559, 14.658], [0.882, 2.578, 15.5], [6.144, 7.288, 23.422], [7.891, 0.747, 23.052], [4.392, 9.773, 21.665], [2.641, 3.406, 21.952], [9.698, 0.61, 19.7], [10.67, 0.738, 15.224], [1.306, 2.977, 17.615], [4.36, 3.037, 17.957], [6.141, 8.66, 21.95], [9.64, 8.663, 21.938], [6.381, 9.915, 17.651], [0.89, 6.977, 19.325], [9.663, 3.52, 16.218], [4.392, 5.993, 23.049], [2.635, 7.291, 23.419], [9.634, 2.042, 23.43], [7.887, 7.248, 21.459], [2.516, 9.703, 18.293], [4.301, 0.041, 17.971], [9.642, 4.853, 23.472], [4.391, 4.522, 21.659], [9.703, 5.934, 19.429], [9.642, 7.293, 23.409], [4.436, 7.088, 19.303], [4.388, 1.994, 21.469], [2.64, 8.659, 21.944], [2.675, 8.433, 19.835], [2.58, 3.133, 19.865], [9.644, 8.415, 19.816], [4.3, 5.601, 17.646], [7.842, 7.07, 19.285], [9.643, -0.402, 23.47], [6.142, 4.847, 23.472], [0.9, 0.354, 17.837], [7.852, 5.639, 17.79], [7.949, 1.738, 19.343], [2.637, -0.404, 23.473], [6.059, 5.871, 19.49], [7.891, 4.525, 21.657], [0.894, 7.247, 21.455], [6.138, 2.039, 23.423], [9.64, 3.41, 21.953], [6.051, 4.526, 16.064], [6.051, 8.381, 19.734], [7.934, 8.461, 17.842], [2.792, 2.389, 15.22], [6.946, 7.188, 15.133], [9.973, 1.182, 12.438], [4.452, 1.345, 15.508], [2.653, 5.889, 19.574], [2.732, 4.327, 18.243], [2.056, 6.279, 15.876], [2.164, 7.035, 11.787], [6.734, 3.5, 12.692], [7.672, 1.01, 10.993], [6.049, 0.228, 15.93], [2.6, 0.632, 19.711], [10.139, 10.092, 13.749], [0.791, 6.465, 13.035], [5.315, 6.296, 15.802], [3.686, 6.736, 14.768], [7.864, 3.37, 14.986], [7.858, 7.289, 12.713], [9.741, 3.175, 19.643]]}, "run_times": ["melt and quench of 2 cells with the learned potential PET-MAD, 64 runs (164 atoms): 2,399 to 5,592 s each on 4 vCPUs (AMD EPYC, Intel Xeon).", "r²SCAN relaxation, 123 runs (164 atoms): 128 to 1,615 s each on 16 vCPUs (AMD EPYC, Intel Xeon).", "HSE06 single point, 4 runs (164 atoms): 412 to 1,012 s each on 16 vCPUs (AMD EPYC, Intel Xeon)."]}